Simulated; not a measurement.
{"formula": "CaLaNi4Ge4", "space_group": "P4/mmm", "property": "Bader charges", "method": {"name": "r²SCAN, with Bader's analysis of the density", "program": "our DFT code", "known_error": "In our tests on over 100 crystals, our DFT code's and VASP's mean charges of an element differed by 0.01 e in the median, and by about 0.3 e at most, in perchlorates, where our DFT code's match a calculation with all the electrons."}, "notes": ["Sites are numbered by element in the order of the structure's list, and are given only where an element's atoms differ by 0.05 e or more.", "A Bader charge is not an oxidation state: in a salt it's usually smaller, and in an alloy it also counts how the atoms share the space.", "Our own script averages the atoms' charges, and gives any maximum of the density on a bond between two like atoms of a non-metal or metalloid to those atoms.", "Electrons between the atoms, as in an electride, count as an atom's unless the density has a maximum there."], "values": {"mean_charges_e": {"Ca": 1.42, "La": 1.54, "Ni": -0.31, "Ge": -0.43}, "charges_of_unlike_sites_e": {"Ge1": -0.46, "Ge2": -0.4}, "mean_basin_volumes_Å3": {"Ca": 13.3, "La": 20.8, "Ni": 14.5, "Ge": 19.2}}, "structure": {"cell": {"a": 4.123, "c": 9.932}, "sites": [["Ca", "1a", 0, 0, 0], ["La", "1d", 0.5, 0.5, 0.5], ["Ni", "4i", 0, 0.5, 0.2463], ["Ge", "2g", 0, 0, 0.3623], ["Ge", "2h", 0.5, 0.5, 0.1317]], "relaxed_in": "r²SCAN", "starting_structure": "a calculated one, made by putting other elements into a structure from the Materials Project or the Crystallography Open Database and relaxing it with the learned potential PET-OMat"}, "ground_state": {"method": "r²SCAN", "program": "our DFT code", "energy_above_hull_meV_per_atom": 6, "magnetic_order": "none"}, "run_times": {"this_property": ["Our DFT code, r²SCAN single point with Bader charges (10 atoms, 576 k-points): 38 s on 4 vCPUs (AMD EPYC)."]}}